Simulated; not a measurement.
{"material": "amorphous DyInO₃ on Si", "family": "amorphous insulators on silicon, germanium and other cubic channels", "design": {"channel": "Si", "host": "In", "guest": "Dy", "share": 0.5, "nitrogen": 0}, "what": "one periodic stack of amorphous DyInO₃ and Si(001), with two interfaces", "formula": "Dy23In23O85Si88", "method": "A stack is periodic, with two abrupt interfaces on Si(001), and has no native oxide, interlayer, hydrogen or fixed charge. The insulator has just enough extra anions to take the electrons of the faces' cut bonds. The insulator was melted and quenched between the faces by the learned potential PET-MAD, with every mass set to 25 u, under restraints that keep the channel whole, its back bonds free of anions, the anions apart and the film unpolarised. Then r²SCAN relaxed it for up to about eight steps at one k-point, with the channel's inner planes held, and lined up the two sides by the potentials at their atoms. The insulator's edges are medians over 6 cells of the glass alone, which PET-MAD quenched and r²SCAN relaxed. They are from PBE0 with 1/ε∞ of exact exchange, in one snapshot of PET-MAD's zero-point and 300 K vibrations. The channel's edges are HSE06's at r²SCAN's lattice, with the valence edge raised as spin–orbit coupling raises r²SCAN's. The code is our DFT code, but for the channel's lattice and spin–orbit shift and the glass's ε∞, which are VASP's.", "check_against_measurements": {"summary": "This method failed its check, against internal photoemission from one group on 12 channels and photoemission from seven groups on silicon. Between channels, a change in the insulator's conduction edge over the channel's valence edge was 0.68 eV off (root mean square), where 0.5 was allowed and predicting no change gives 0.70. A change of insulator was 0.69 eV off for electrons, against 0.64, and 0.87 for holes, against 0.92. Without silica, both were about twice as far off as predicting no change. Against internal photoemission, the conduction edges of insulators other than silica lay 0.5 eV too low on silicon, on average, and 0.5 eV too high on germanium. Barriers for holes were 0.7 eV too high on average, and Al₂O₃'s and HfO₂'s on silicon 0.9 to 2.3 eV too high. Nine of the alloy channels weren't compared, SiGe among them. The channel's gap, which the barrier for electrons subtracts, is unchecked, as are the density, the permittivity and the bonds.", "properties": {}}, "known_limit": "Where our DFT code holds a lanthanide's 4f shell in the core, it uses pslibrary's PAW files with an added f projector. That projector was set by agreement with VASP, so a repeat in VASP isn't wholly independent.", "caveats": ["The potential feels no long-range field, and it sets where the ions near the interface end up, and so the interface's dipole. Melting eight pairs again in r²SCAN moved their mean barriers by up to 0.7 eV, and the standard errors leave that out.", "A stack has a gap if r²SCAN gives it over 0.3 eV at its one k-point. The others are averaged in, and the mean is unsound if they are the majority.", "The learned potential treated Dy as Y. DFT has Dy with its 4f shell in the core, so the edges leave out any 4f levels.", "By our own rule, a cell is partly crystallised if its cations' strongest Bragg peak is over half a perfect crystal's. Glassy ones have 0.15 to 0.4 of it, and some lie between.", "The hybrid's gaps of these glasses can miss those of real films by about 2 eV either way. Silica's is 9.9 eV against a measured 8.9 (Afanas'ev and Stesmans, 2000)."], "against_photoemission": "This very pair wasn't compared. This design may miss by another amount.", "this_stack": {"electron_barrier_ev": -0.237, "hole_barrier_ev": 2.954, "r2scan_gap_at_one_k_point_ev": 0.156}, "mean_of_all_stacks": {"electron_barrier_ev": -0.153, "hole_barrier_ev": 2.871, "percent_with_a_gap": 60.0}, "partly_crystallised": false, "strongest_bragg_peak_of_the_cations": 0.316, "mean_atom_of_the_channel_faces": {"bonds_to_insulator_anions": 2.188, "bonds_to_insulator_cations": 0.062, "bonds_along_the_face": 0.0, "share_with_under_four_bonds": 0.0}, "largest_force_left_ev_angstrom": 0.146, "quench_ps": 14.4, "structure_from_learned_potential": {"lattice_angstrom": [[10.88, 0.0, 0.0], [0.0, 10.88, 0.0], [0.0, 0.0, 32.034]], "sites_fractional": [["Si", 0.0309, 0.016, 0.427], ["Si", 0.2445, 0.231, 0.4196], ["Si", 0.013, 0.4875, 0.4323], ["Si", 0.2332, 0.6953, 0.4211], ["Si", 0.4604, 0.961, 0.4535], ["Si", 0.7761, 0.2803, 0.4276], ["Si", 0.5304, 0.519, 0.4195], ["Si", 0.7304, 0.7314, 0.428], ["Si", 0.1243, 0.3721, 0.3822], ["Si", 0.3884, 0.1077, 0.3851], ["Si", 0.1334, 0.8663, 0.3853], ["Si", 0.3816, 0.6149, 0.3771], ["Si", 0.6364, 0.373, 0.3804], ["Si", 0.8744, 0.1209, 0.3876], ["Si", 0.6073, 0.879, 0.3903], ["Si", 0.8791, 0.6192, 0.3873], ["Si", 0.9967, 0.2449, 0.341], ["Si", 0.2531, 0.9984, 0.3412], ["Si", 0.9981, 0.7494, 0.3423], ["Si", 0.2477, 0.4939, 0.3382], ["Si", 0.4993, 0.2464, 0.3414], ["Si", 0.7431, 0.9974, 0.3443], ["Si", 0.502, 0.7554, 0.3402], ["Si", 0.7563, 0.5043, 0.3397], ["Si", 0.125, 0.125, 0.2972], ["Si", 0.375, 0.375, 0.2972], ["Si", 0.125, 0.625, 0.2972], ["Si", 0.375, 0.875, 0.2972], ["Si", 0.625, 0.125, 0.2972], ["Si", 0.875, 0.375, 0.2972], ["Si", 0.625, 0.625, 0.2972], ["Si", 0.875, 0.875, 0.2972], ["Si", 0.0, 0.0, 0.2547], ["Si", 0.25, 0.25, 0.2547], ["Si", 0.0, 0.5, 0.2547], ["Si", 0.25, 0.75, 0.2547], ["Si", 0.5, 0.0, 0.2547], ["Si", 0.75, 0.25, 0.2547], ["Si", 0.5, 0.5, 0.2547], ["Si", 0.75, 0.75, 0.2547], ["Si", 0.125, 0.375, 0.2123], ["Si", 0.375, 0.125, 0.2123], ["Si", 0.125, 0.875, 0.2123], ["Si", 0.375, 0.625, 0.2123], ["Si", 0.625, 0.375, 0.2123], ["Si", 0.875, 0.125, 0.2123], ["Si", 0.625, 0.875, 0.2123], ["Si", 0.875, 0.625, 0.2123], ["Si", 0.0, 0.25, 0.1698], ["Si", 0.25, 0.0, 0.1698], ["Si", 0.0, 0.75, 0.1698], ["Si", 0.25, 0.5, 0.1698], ["Si", 0.5, 0.25, 0.1698], ["Si", 0.75, 0.0, 0.1698], ["Si", 0.5, 0.75, 0.1698], ["Si", 0.75, 0.5, 0.1698], ["Si", 0.125, 0.125, 0.1274], ["Si", 0.375, 0.375, 0.1274], ["Si", 0.125, 0.625, 0.1274], ["Si", 0.375, 0.875, 0.1274], ["Si", 0.625, 0.125, 0.1274], ["Si", 0.875, 0.375, 0.1274], ["Si", 0.625, 0.625, 0.1274], ["Si", 0.875, 0.875, 0.1274], ["Si", 0.0074, 0.9961, 0.0825], ["Si", 0.2563, 0.2456, 0.0859], ["Si", 0.0029, 0.4996, 0.083], ["Si", 0.2409, 0.757, 0.0845], ["Si", 0.5047, 0.0006, 0.0823], ["Si", 0.7539, 0.2467, 0.0847], ["Si", 0.4973, 0.5068, 0.0864], ["Si", 0.7493, 0.7479, 0.0833], ["Si", 0.1393, 0.3721, 0.0435], ["Si", 0.3852, 0.1357, 0.0397], ["Si", 0.1348, 0.8802, 0.0345], ["Si", 0.3704, 0.6356, 0.0452], ["Si", 0.631, 0.3852, 0.0478], ["Si", 0.8859, 0.1273, 0.041], ["Si", 0.6272, 0.8709, 0.0379], ["Si", 0.8756, 0.6247, 0.04], ["Si", 0.0458, 0.2255, 0.0004], ["Si", 0.2721, 0.0239, 0.9896], ["Si", 0.9771, 0.7675, 0.9951], ["Si", 0.2749, 0.4905, 0.0018], ["Si", 0.4962, 0.2955, 0.0013], ["Si", 0.7783, 0.9835, 0.9995], ["Si", 0.4612, 0.7752, 0.9981], ["Si", 0.7518, 0.4901, 0.9994], ["O", 0.399, 0.3994, 0.8174], ["O", 0.4665, 0.0917, 0.6595], ["O", 0.2472, 0.5955, 0.7946], ["In", 0.389, 0.9237, 0.6831], ["In", 0.2098, 0.4056, 0.513], ["Dy", 0.5495, 0.5574, 0.8287], ["Dy", 0.5272, 0.0658, 0.9359], ["O", 0.513, 0.8546, 0.4878], ["O", 0.3225, 0.6979, 0.548], ["O", 0.0439, 0.4533, 0.4846], ["In", 0.7311, 0.2919, 0.7551], ["Dy", 0.9919, 0.8808, 0.9026], ["O", 0.7673, 0.9519, 0.5533], ["Dy", 0.3738, 0.0909, 0.5959], ["O", 0.4704, 0.4659, 0.462], ["O", 0.3833, 0.8978, 0.9802], ["O", 0.9031, 0.2498, 0.56], ["In", 0.205, 0.0986, 0.4984], ["Dy", 0.5984, 0.6132, 0.6933], ["O", 0.3093, 0.961, 0.4653], ["O", 0.5807, 0.4275, 0.8825], ["O", 0.1003, 0.1062, 0.8333], ["O", 0.4251, 0.109, 0.8146], ["O", 0.4066, 0.6053, 0.8787], ["O", 0.9372, 0.9916, 0.7399], ["In", 0.5284, 0.2731, 0.845], ["O", 0.2019, 0.2288, 0.5451], ["O", 0.9707, 0.5456, 0.6581], ["O", 0.634, 0.7364, 0.8215], ["O", 0.4007, 0.4107, 0.9836], ["O", 0.7916, 0.7796, 0.4712], ["O", 0.9478, 0.847, 0.8355], ["Dy", 0.3399, 0.4546, 0.6038], ["O", 0.0325, 0.2776, 0.657], ["Dy", 0.1564, 0.6281, 0.6848], ["Dy", 0.5238, 0.2967, 0.501], ["O", 0.0256, 0.2823, 0.9532], ["O", 0.6207, 0.6286, 0.442], ["In", 0.4332, 0.1147, 0.7492], ["In", 0.3436, 0.4521, 0.7566], ["O", 0.4584, 0.6948, 0.955], ["O", 0.0359, 0.757, 0.6319], ["Dy", 0.6748, 0.52, 0.5904], ["In", 0.5134, 0.5184, 0.9337], ["O", 0.7449, 0.2645, 0.6369], ["Dy", 0.5603, 0.2696, 0.6686], ["O", 0.8814, 0.8831, 0.9812], ["O", 0.7638, 0.9491, 0.651], ["O", 0.7258, 0.4226, 0.707], ["Dy", 0.8059, 0.7618, 0.7906], ["In", 0.8753, 0.3831, 0.6645], ["Dy", 0.8217, 0.2325, 0.931], ["O", 0.1355, 0.4527, 0.5773], ["O", 0.5179, 0.1647, 0.5557], ["O", 0.2915, 0.268, 0.468], ["O", 0.3148, 0.0817, 0.9421], ["In", 0.2443, 0.9854, 0.8303], ["O", 0.9518, 0.0768, 0.9087], ["O", 0.108, 0.6094, 0.8717], ["O", 0.7355, 0.6631, 0.6405], ["In", 0.0785, 0.6958, 0.8143], ["In", 0.5867, 0.9929, 0.5296], ["O", 0.7369, 0.7565, 0.7232], ["O", 0.2082, 0.4469, 0.7113], ["Dy", 0.3601, 0.7965, 0.9025], ["O", 0.5088, 0.9238, 0.5856], ["O", 0.6132, 0.133, 0.8761], ["O", 0.2827, 0.9153, 0.6273], ["In", 0.8843, 0.7235, 0.6764], ["O", 0.4829, 0.5919, 0.7527], ["Dy", 0.7218, 0.9686, 0.7207], ["O", 0.1852, 0.9122, 0.8906], ["In", 0.0204, 0.6062, 0.5886], ["In", 0.1094, 0.9042, 0.5975], ["Dy", 0.8244, 0.1022, 0.6023], ["O", 0.6694, 0.3904, 0.807], ["O", 0.1737, 0.3568, 0.8883], ["O", 0.7202, 0.0557, 0.96], ["O", 0.6645, 0.5658, 0.9684], ["O", 0.6313, 0.1572, 0.7265], ["O", 0.5085, 0.7764, 0.6598], ["In", 0.6551, 0.8289, 0.6148], ["In", 0.3926, 0.7597, 0.6035], ["O", 0.3076, 0.7044, 0.4656], ["In", 0.1103, 0.913, 0.7294], ["O", 0.1364, 0.1109, 0.9865], ["O", 0.2999, 0.2693, 0.6289], ["O", 0.3869, 0.8531, 0.8316], ["O", 0.3851, 0.4435, 0.5371], ["Dy", 0.8727, 0.4108, 0.8268], ["O", 0.0226, 0.9756, 0.4777], ["O", 0.0484, 0.7805, 0.5442], ["O", 0.6502, 0.4297, 0.5316], ["O", 0.494, 0.9286, 0.7422], ["O", 0.7172, 0.2568, 0.4738], ["O", 0.2045, 0.5358, 0.9612], ["O", 0.523, 0.0845, 0.4742], ["O", 0.5233, 0.903, 0.8988], ["O", 0.8814, 0.3842, 0.4406], ["Dy", 0.1361, 0.1644, 0.907], ["O", 0.916, 0.5926, 0.8025], ["O", 0.8336, 0.3885, 0.9761], ["O", 0.0049, 0.7129, 0.9485], ["O", 0.5687, 0.6789, 0.5719], ["O", 0.0184, 0.0654, 0.6058], ["O", 0.4059, 0.2905, 0.7233], ["O", 0.2322, 0.9748, 0.5484], ["Dy", 0.0404, 0.4881, 0.9253], ["O", 0.1189, 0.6056, 0.4318], ["In", 0.9321, 0.049, 0.8038], ["Dy", 0.4779, 0.6341, 0.5077], ["Dy", 0.8469, 0.3865, 0.5148], ["In", 0.2284, 0.8173, 0.51], ["O", 0.2858, 0.6211, 0.6339], ["Dy", 0.5732, 0.948, 0.8356], ["In", 0.8985, 0.8662, 0.5131], ["O", 0.1285, 0.1346, 0.4363], ["O", 0.8819, 0.2391, 0.7901], ["O", 0.0163, 0.74, 0.7231], ["O", 0.1746, 0.8517, 0.7882], ["O", 0.745, 0.9685, 0.7934], ["O", 0.2488, 0.0602, 0.7192], ["O", 0.863, 0.5318, 0.5653], ["Dy", 0.2134, 0.2529, 0.6888], ["Dy", 0.367, 0.7629, 0.7706], ["O", 0.5301, 0.4621, 0.6414], ["In", 0.2602, 0.4947, 0.8558], ["In", 0.072, 0.2595, 0.5919], ["O", 0.5645, 0.2587, 0.9584], ["O", 0.2671, 0.7907, 0.7111], ["O", 0.8917, 0.3784, 0.8892]]}, "structure_after_r2scan": {"lattice_angstrom": [[10.88, 0.0, 0.0], [0.0, 10.88, 0.0], [0.0, 0.0, 32.034]], "sites_fractional": [["Si", 0.0262, 0.0201, 0.427], ["Si", 0.2416, 0.2335, 0.4214], ["Si", 0.0108, 0.4873, 0.4324], ["Si", 0.2276, 0.6989, 0.422], ["Si", 0.4532, 0.9631, 0.4573], ["Si", 0.7711, 0.2878, 0.4279], ["Si", 0.5254, 0.5236, 0.4201], ["Si", 0.7258, 0.7359, 0.4285], ["Si", 0.1239, 0.3729, 0.3811], ["Si", 0.3817, 0.1158, 0.382], ["Si", 0.1293, 0.8687, 0.3864], ["Si", 0.3771, 0.6192, 0.3782], ["Si", 0.6323, 0.3778, 0.3809], ["Si", 0.8702, 0.1256, 0.3885], ["Si", 0.6043, 0.883, 0.3885], ["Si", 0.8743, 0.6236, 0.3858], ["Si", 0.9957, 0.2445, 0.3411], ["Si", 0.2497, 0.9954, 0.341], ["Si", 0.9979, 0.7505, 0.3421], ["Si", 0.2489, 0.4953, 0.3384], ["Si", 0.5022, 0.2494, 0.3408], ["Si", 0.7434, 0.0001, 0.3441], ["Si", 0.4997, 0.7545, 0.3401], ["Si", 0.7545, 0.5046, 0.3394], ["Si", 0.125, 0.125, 0.2972], ["Si", 0.375, 0.375, 0.2972], ["Si", 0.125, 0.625, 0.2972], ["Si", 0.375, 0.875, 0.2972], ["Si", 0.625, 0.125, 0.2972], ["Si", 0.875, 0.375, 0.2972], ["Si", 0.625, 0.625, 0.2972], ["Si", 0.875, 0.875, 0.2972], ["Si", 0.0, 0.0, 0.2547], ["Si", 0.25, 0.25, 0.2547], ["Si", 0.0, 0.5, 0.2547], ["Si", 0.25, 0.75, 0.2547], ["Si", 0.5, 0.0, 0.2547], ["Si", 0.75, 0.25, 0.2547], ["Si", 0.5, 0.5, 0.2547], ["Si", 0.75, 0.75, 0.2547], ["Si", 0.125, 0.375, 0.2123], ["Si", 0.375, 0.125, 0.2123], ["Si", 0.125, 0.875, 0.2123], ["Si", 0.375, 0.625, 0.2123], ["Si", 0.625, 0.375, 0.2123], ["Si", 0.875, 0.125, 0.2123], ["Si", 0.625, 0.875, 0.2123], ["Si", 0.875, 0.625, 0.2123], ["Si", 0.0, 0.25, 0.1698], ["Si", 0.25, 0.0, 0.1698], ["Si", 0.0, 0.75, 0.1698], ["Si", 0.25, 0.5, 0.1698], ["Si", 0.5, 0.25, 0.1698], ["Si", 0.75, 0.0, 0.1698], ["Si", 0.5, 0.75, 0.1698], ["Si", 0.75, 0.5, 0.1698], ["Si", 0.125, 0.125, 0.1274], ["Si", 0.375, 0.375, 0.1274], ["Si", 0.125, 0.625, 0.1274], ["Si", 0.375, 0.875, 0.1274], ["Si", 0.625, 0.125, 0.1274], ["Si", 0.875, 0.375, 0.1274], ["Si", 0.625, 0.625, 0.1274], ["Si", 0.875, 0.875, 0.1274], ["Si", 0.0068, 0.9952, 0.0825], ["Si", 0.2552, 0.2459, 0.0858], ["Si", 0.0013, 0.5001, 0.0838], ["Si", 0.2408, 0.7569, 0.0839], ["Si", 0.5032, 0.0001, 0.0821], ["Si", 0.7525, 0.2467, 0.0852], ["Si", 0.4971, 0.507, 0.0859], ["Si", 0.7484, 0.7482, 0.0839], ["Si", 0.131, 0.3686, 0.0443], ["Si", 0.3815, 0.1333, 0.0393], ["Si", 0.1319, 0.879, 0.0332], ["Si", 0.3662, 0.6323, 0.0438], ["Si", 0.633, 0.3854, 0.0476], ["Si", 0.8791, 0.1227, 0.0418], ["Si", 0.6224, 0.866, 0.0382], ["Si", 0.8767, 0.6272, 0.0411], ["Si", 0.0351, 0.2213, 0.0018], ["Si", 0.2649, 0.0217, 0.9899], ["Si", 0.9732, 0.7653, 0.9942], ["Si", 0.2602, 0.4875, 0.0021], ["Si", 0.4924, 0.2966, 0.0032], ["Si", 0.7717, 0.9787, 0.0006], ["Si", 0.4575, 0.7725, 0.9967], ["Si", 0.7507, 0.5002, 0.0002], ["O", 0.3853, 0.4127, 0.8181], ["O", 0.4528, 0.1047, 0.6599], ["O", 0.2218, 0.6036, 0.7894], ["In", 0.3775, 0.935, 0.6854], ["In", 0.2022, 0.4093, 0.5145], ["Dy", 0.5283, 0.5744, 0.8295], ["Dy", 0.5175, 0.0726, 0.9388], ["O", 0.5078, 0.8562, 0.4893], ["O", 0.3179, 0.6973, 0.5501], ["O", 0.0398, 0.4555, 0.4838], ["In", 0.7094, 0.3222, 0.757], ["Dy", 0.9612, 0.879, 0.9039], ["O", 0.7563, 0.9638, 0.5545], ["Dy", 0.3611, 0.0987, 0.5968], ["O", 0.4647, 0.4709, 0.4623], ["O", 0.3825, 0.8987, 0.9805], ["O", 0.892, 0.2617, 0.5592], ["In", 0.1919, 0.0977, 0.4997], ["Dy", 0.5827, 0.6261, 0.6947], ["O", 0.3031, 0.9654, 0.4657], ["O", 0.5491, 0.4543, 0.8855], ["O", 0.0706, 0.1186, 0.8336], ["O", 0.4713, 0.1483, 0.8113], ["O", 0.3648, 0.64, 0.8669], ["O", 0.9229, 0.0046, 0.738], ["In", 0.5355, 0.2938, 0.8483], ["O", 0.1873, 0.2327, 0.5443], ["O", 0.9611, 0.5521, 0.6603], ["O", 0.5979, 0.7621, 0.8195], ["O", 0.3901, 0.4073, 0.9857], ["O", 0.7907, 0.7867, 0.47], ["O", 0.9294, 0.829, 0.8384], ["Dy", 0.3288, 0.4655, 0.6047], ["O", 0.0222, 0.2846, 0.6577], ["Dy", 0.1471, 0.6358, 0.6881], ["Dy", 0.5165, 0.3051, 0.5025], ["O", 0.0054, 0.2773, 0.9551], ["O", 0.6183, 0.6323, 0.4414], ["In", 0.4324, 0.132, 0.7491], ["In", 0.3322, 0.4622, 0.7568], ["O", 0.4452, 0.6981, 0.9515], ["O", 0.0219, 0.7674, 0.6349], ["Dy", 0.6682, 0.5237, 0.5932], ["In", 0.5074, 0.5183, 0.942], ["O", 0.7327, 0.2862, 0.6345], ["Dy", 0.5512, 0.2831, 0.6684], ["O", 0.8749, 0.8806, 0.9804], ["O", 0.7448, 0.9712, 0.6507], ["O", 0.7015, 0.4425, 0.706], ["Dy", 0.7776, 0.7794, 0.7924], ["In", 0.8653, 0.3885, 0.6692], ["Dy", 0.7993, 0.2285, 0.9293], ["O", 0.1259, 0.4602, 0.5774], ["O", 0.5071, 0.1737, 0.5571], ["O", 0.2886, 0.2723, 0.4684], ["O", 0.3034, 0.0724, 0.9408], ["In", 0.1884, 0.9755, 0.8334], ["O", 0.9316, 0.0765, 0.91], ["O", 0.0496, 0.5521, 0.8571], ["O", 0.7234, 0.6732, 0.6421], ["In", 0.0457, 0.6869, 0.8063], ["In", 0.5774, 0.0017, 0.5319], ["O", 0.7226, 0.7735, 0.7234], ["O", 0.1975, 0.4516, 0.7107], ["Dy", 0.3497, 0.8165, 0.9017], ["O", 0.4953, 0.9298, 0.5861], ["O", 0.6183, 0.1535, 0.8831], ["O", 0.2711, 0.9249, 0.6293], ["In", 0.8733, 0.7258, 0.6797], ["O", 0.4681, 0.6062, 0.7548], ["Dy", 0.711, 0.9853, 0.7192], ["O", 0.1558, 0.9078, 0.8938], ["In", 0.0102, 0.6136, 0.5915], ["In", 0.096, 0.9126, 0.5997], ["Dy", 0.8128, 0.1158, 0.6024], ["O", 0.6628, 0.41, 0.8123], ["O", 0.1658, 0.3521, 0.8918], ["O", 0.7073, 0.052, 0.9625], ["O", 0.6483, 0.5838, 0.977], ["O", 0.628, 0.1774, 0.7254], ["O", 0.4965, 0.7878, 0.6606], ["In", 0.6455, 0.8387, 0.6159], ["In", 0.3804, 0.7687, 0.6056], ["O", 0.2981, 0.7079, 0.4671], ["In", 0.0976, 0.9221, 0.7294], ["O", 0.1301, 0.1127, 0.9857], ["O", 0.2849, 0.2778, 0.6277], ["O", 0.3632, 0.9006, 0.8317], ["O", 0.3777, 0.4472, 0.5377], ["Dy", 0.8867, 0.4271, 0.8267], ["O", 0.0145, 0.9837, 0.4776], ["O", 0.0418, 0.7856, 0.5457], ["O", 0.6391, 0.4444, 0.5318], ["O", 0.4877, 0.9453, 0.7425], ["O", 0.7096, 0.2694, 0.4739], ["O", 0.187, 0.5276, 0.9613], ["O", 0.5166, 0.089, 0.4749], ["O", 0.5164, 0.9178, 0.898], ["O", 0.8773, 0.3927, 0.4396], ["Dy", 0.1185, 0.1637, 0.9102], ["O", 0.8728, 0.6029, 0.7944], ["O", 0.8295, 0.4187, 0.9678], ["O", 0.9934, 0.7082, 0.9473], ["O", 0.56, 0.6811, 0.5736], ["O", 0.006, 0.0756, 0.6051], ["O", 0.3974, 0.3042, 0.722], ["O", 0.2268, 0.978, 0.5497], ["Dy", 0.0145, 0.4747, 0.9268], ["O", 0.1112, 0.6086, 0.4306], ["In", 0.9093, 0.0821, 0.7987], ["Dy", 0.474, 0.6333, 0.5108], ["Dy", 0.8383, 0.3996, 0.5157], ["In", 0.219, 0.8158, 0.5133], ["O", 0.2711, 0.6305, 0.6356], ["Dy", 0.5603, 0.976, 0.8357], ["In", 0.89, 0.8743, 0.5154], ["O", 0.1259, 0.1378, 0.4356], ["O", 0.8753, 0.2682, 0.7838], ["O", 0.0066, 0.746, 0.7265], ["O", 0.1513, 0.8483, 0.7884], ["O", 0.7363, 0.9882, 0.795], ["O", 0.2387, 0.0695, 0.7208], ["O", 0.8539, 0.5423, 0.5656], ["Dy", 0.2034, 0.2594, 0.6889], ["Dy", 0.3504, 0.7754, 0.7757], ["O", 0.5136, 0.473, 0.6414], ["In", 0.2382, 0.4937, 0.8549], ["In", 0.061, 0.2688, 0.5925], ["O", 0.5616, 0.2679, 0.9594], ["O", 0.2599, 0.7996, 0.7143], ["O", 0.8755, 0.3635, 0.8873]]}, "definitions": "The barrier for holes is the channel's valence edge less the insulator's, and that for electrons is the insulator's conduction edge less the channel's. By our own rule, the glass's valence edge passes over one filled level for every 20 anions, which in oxides usually puts it 0.2 to 0.7 eV under the highest, and with nitrogen can put it further. Its conduction edge passes over up to as many empty levels that are spread over fewer than ten atoms.", "run_times": ["r²SCAN and HSE06 on the channel's crystal in our DFT code (8 atoms): 26 s on 16 vCPUs (Intel Xeon).", "melt, quench and vibrations of the glass with PET-MAD, 6 runs (105 atoms): 1,313 to 1,738 s each on 4 vCPUs (AMD EPYC, Intel Xeon).", "r²SCAN relaxation of the glass in our DFT code, 6 runs (105 atoms): 130 to 475 s each on 16 vCPUs (AMD EPYC, Intel Xeon).", "levels of the glass in our DFT code, once with HSE06 and twice with dielectric-dependent PBE0, 6 runs (105 atoms): 298 to 578 s each on 16 vCPUs (AMD EPYC, Intel Xeon).", "melt and quench of the insulator on the channel with PET-MAD, 10 runs (219 atoms): 497 to 1,605 s each on 16 vCPUs (AMD EPYC, Intel Xeon).", "r²SCAN relaxation of the stack in our DFT code, 10 runs (219 atoms): 129 to 416 s each on 16 vCPUs (AMD EPYC, Intel Xeon)."]}